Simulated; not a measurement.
{"formula": "TiNi3", "space_group": "P6_3/mmc", "property": "relaxed structure and ground state", "method": {"name": "r²SCANh", "program": "dft", "in_general": "The crystal is relaxed with density functional theory in a plane-wave PAW code, using r²SCANh, a hybrid of r²SCAN with a tenth of exact exchange, with spin. DFT starts from a learned potential's guess (PET-MAD or PET-OMat) where that lies near the starting structure, and from the starting structure too where the guess goes far. A few collinear magnetic orders are tried wherever a moment survives, and the relaxation keeps the starting symmetry unless such an order lowers it. All this is at 0 K, for perfectly ordered crystals, without zero-point energy, spin–orbit coupling, a Hubbard U or long-range dispersion forces. Here r²SCAN relaxes each crystal first and searches its magnetic orders. r²SCANh then relaxes it again on a coarser k-mesh, and its energy is corrected to the usual mesh by the change that r²SCAN shows between the two. That leaves an error of about 2 meV per atom in an insulator, and up to 20 in a metal. Where both functionals give a crystal no moments and a gap of over 0.15 eV, and r²SCAN shows that the coarser mesh displaces its structure, that is corrected in the same way.", "caveats": ["Elemental Ni's magnetic order and energy are in doubt, since its d orbitals have several states. In our tests in HSE06, a ferromagnet of lower symmetry lay 0.05 eV per atom below the cubic one that was compared."]}, "notes": ["r²SCANh began from r²SCAN's result, and ran on a coarser k-mesh. Its energy is corrected to the usual mesh by the change that r²SCAN shows between the two, which in a metal leaves it uncertain by 5 to 20 meV per atom.", "Elemental Ni's magnetic order and energy are in doubt, since its d orbitals have several states. In our tests in HSE06, a ferromagnet of lower symmetry lay 0.05 eV per atom below the cubic one that was compared."], "values": {"volume_Å3_per_atom": 11.26, "density_g_per_cm3": 8.26, "band_gap_eV": 0.0, "magnetic_order": "none"}, "structure": {"cell": {"a": 5.03, "c": 8.219}, "sites": [["Ti", "2a", 0, 0, 0], ["Ti", "2c", "1/3", "2/3", 0.25], ["Ni", "6g", 0.5, 0, 0], ["Ni", "6h", 0.8281, 0.6562, 0.25]], "relaxed_in": "r²SCANh", "starting_structure": "a measured one from the Crystallography Open Database", "before_relaxation": {"space_group": "P6_3/mmc", "cell": {"a": 5.096, "c": 8.304}, "sites": [["Ti", "2a", 0, 0, 0], ["Ti", "2c", "1/3", "2/3", 0.25], ["Ni", "6g", 0.5, 0, 0], ["Ni", "6h", 0.8334, 0.6668, 0.25]]}}, "measured": ["Measured at an unlisted temperature: a = 5.096 Å and c = 8.304 Å (Zeitschrift für Kristallographie 101, 78, 1939; COD 1010452). Cells that old were often given in kX units, and so may be 0.2% too short. The relaxed volume is 3.6% smaller. In the measured cell, the relaxed fractional coordinates put every atom within 0.05 Å of its measured place."], "notes_on_the_results": {"notes": ["Relaxed TiNi₃: space group P6_3/mmc, 16 atoms in the primitive cell, 11.26 Å³ per atom, 8.26 g/cm³", "Neighbours: Ti1 has 12 Ni (6 at 2.52 and 6 at 2.54 Å) [cuboctahedron]. Ti2 has 12 Ni at 2.52 Å [anticuboctahedron]. Ni1 has 8 Ni (4 at 2.50 and 4 at 2.52 Å) and 4 Ti at 2.52 Å [cuboctahedron]. Ni2 has 8 Ni (2 at 2.44, 4 at 2.50 and 2 at 2.59 Å) and 4 Ti (2 at 2.52 and 2 at 2.54 Å) [anticuboctahedron]. The shortest Ti–Ti distance is 3.56 Å.", "Formation energy: −0.455 eV per atom, from hcp Ti (space group P6_3/mmc) and ferromagnetic fcc Ni (space group Fm-3m).", "Magnetism: no moments. No lower state with moments came from a search in r²SCAN, or from a start with high spins in r²SCANh.", "r²SCAN had relaxed the crystal to 11.38 Å³ per atom.", "Band gap (r²SCANh): none, so it is a metal."]}, "run_times": {"this_calculation": ["r²SCAN single point, 7 runs (16 atoms): from 7 s (75 k-points) to 25 s (600 k-points) on 4 vCPUs, summing to 1.8 min.", "r²SCAN relaxation (16 atoms, 320 k-points, 5 steps): 9 s on 16 vCPUs (Intel Xeon).", "r²SCANh single point (16 atoms, 75 k-points): 53 s on 16 vCPUs (AMD EPYC).", "r²SCANh single point, 2 runs (16 atoms, 75 k-points, spin-polarised): 3.7 to 4.0 min each on 32 vCPUs (Intel Xeon).", "r²SCANh relaxation (16 atoms, 75 k-points, 4 steps): 2.9 min on 16 vCPUs (AMD EPYC).", "Together these used 5.3 vCPU-hours."]}}